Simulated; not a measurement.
{"formula": "C14H17Cl3CuN2O2", "space_group": "P-1", "property": "magnetic ground state among collinear orders", "method": {"name": "r²SCAN+rVV10", "program": "dft", "known_error": "On insulators without a U in our tests, it told rightly whether a magnet has a net moment or is an antiferromagnet in 124 of 135, missed measured ordered moments by 0.4 μB on average, and gave an order to 9 of 22 that really have none. Its competing phases and elements may have used any of our builds. Put on one zero, their energies agreed within 0.13 meV per atom in nine of ten, but about one magnetic run in fifty ended in another state."}, "notes": ["The moments are spins alone, and a site's is that within a sphere whose radius is about 0.4 of its atom's shortest bond.", "A label such as N2 counts that element's sites, in the structure's order.", "r²SCAN binds monovalent Cu in oxides too weakly against divalent Cu and the metal, by about 0.1 eV for each Cu atom in our test against measurement. So it makes Cu₂O unstable against CuO and Cu, though the real one is stable. r²SCAN binds monovalent Cu in halides too weakly against divalent Cu and the metal, by 0.3 to 0.5 eV for each Cu atom in our tests against measurement. So it makes the real CuCl, CuBr and CuI unstable, and halides with less Cu too stable.", "Without a U, the gap in r²SCAN+rVV10 of a compound with moments on an open d shell can be several times too narrow."], "caution": "Some of these results are doubtful; see the notes after them.", "values": {"magnetic_order": "antiferromagnetic", "kind_of_order_is_decided_in_this_method": true, "net_moment_μB_per_formula_unit": 0.0, "site_moments_μB": {"N2": [0.07, -0.07], "Cu": [0.62, -0.62], "O2": [0.07, -0.07]}, "list_of_orders": [{"order": "the ground state's order (spins opposed in all of the Cu–Cu pairs at 2.94 Å, none at 5.94 Å, none at 9.64 Å and all at 12.44 Å)", "energy_meV_per_magnetic_atom": -33}, {"order": "spins opposed in all of the Cu–Cu pairs at 2.94 Å, none at 5.94 Å, all at 9.64 Å and all at 12.44 Å", "energy_meV_per_magnetic_atom": -33}, {"order": "spins opposed in all of the Cu–Cu pairs at 2.94 Å, none at 5.94 Å, none at 9.64 Å and none at 12.44 Å", "energy_meV_per_magnetic_atom": -33}, {"order": "spins opposed in all of the Cu–Cu pairs at 2.94 Å, none at 5.94 Å, all at 9.64 Å and none at 12.44 Å", "energy_meV_per_magnetic_atom": -33}, {"order": "parallel spins", "energy_meV_per_magnetic_atom": 0}]}, "structure": {"cell": {"a": 5.935, "b": 9.632, "c": 15.225, "alpha": 98.75, "beta": 93.95, "gamma": 104.8}, "sites": [["N", "2i", 0.0031, 0.3135, 0.232], ["N", "2i", 0.0929, 0.3317, 0.3201], ["H", "2i", 0.0753, 0.8918, 0.5473], ["H", "2i", 0.0436, 0.726, 0.9398], ["H", "2i", 0.0285, 0.9023, 0.8311], ["H", "2i", 0.097, 0.5501, 0.1159], ["H", "2i", 0.026, 0.8415, 0.4295], ["H", "2i", 0.0974, 0.3573, 0.8341], ["H", "2i", 0.1451, 0.4284, 0.9501], ["H", "2i", 0.2475, 0.9988, 0.4797], ["H", "2i", 0.2852, 0.7014, 1.0038], ["H", "2i", 0.3322, 0.823, 0.9268], ["H", "2i", 0.311, 0.7332, 0.3465], ["H", "2i", 0.3271, 0.2182, 0.282], ["H", "2i", 0.3901, 0.4017, 0.6483], ["H", "2i", 0.4096, 0.8455, 0.6317], ["H", "2i", 0.3881, 0.3125, 0.1436], ["H", "2i", 0.4451, 0.4338, 0.0667], ["H", "2i", 0.4868, 0.5023, 0.1832], ["Cu", "2i", 0.0368, 0.5492, 0.5986], ["C", "2i", 0.0452, 0.0191, 0.8372], ["C", "2i", 0.0863, 0.4479, 0.8847], ["C", "2i", 0.146, 0.6074, 0.7747], ["C", "2i", 0.161, 0.8868, 0.4862], ["C", "2i", 0.2236, 0.7186, 0.9382], ["C", "2i", 0.2408, 0.5932, 0.8668], ["C", "2i", 0.2635, 0.2762, 0.338], ["C", "2i", 0.3149, 0.3559, 0.5058], ["C", "2i", 0.3349, 0.7991, 0.4892], ["C", "2i", 0.3743, 0.284, 0.4256], ["C", "2i", 0.3967, 0.7279, 0.411], ["C", "2i", 0.4339, 0.3477, 0.5869], ["C", "2i", 0.4492, 0.7896, 0.5694], ["C", "2i", 0.4953, 0.5857, 0.8678], ["O", "2i", 0.1493, 0.4275, 0.5053], ["O", "2i", 0.2017, 0.5309, 0.7066], ["Cl", "2i", 0.1653, 0.0749, 0.7401], ["Cl", "2i", 0.2383, 0.9532, 0.1574], ["Cl", "2i", 0.2354, 0.1121, 0.9346]], "relaxed_in": "r²SCAN+rVV10", "starting_structure": "a measured one from the Crystallography Open Database"}, "ground_state": {"method": "r²SCAN+rVV10", "program": "dft", "energy_above_hull_meV_per_atom": 278}, "notes_on_the_results": {"notes": ["By their coarse meshes of k-points, the list's energies can be several meV off.", "Some of its opposed spins lie within one molecule or ion, so they may only be paired there, with no long-range order.", "Its volume ends 5% smaller than in the measured structure from which it began. The calculation leaves out thermal and zero-point expansion.", "Spins are opposed in all of the Cu–Cu pairs at 2.97 Å. The spins form alternating (001) layers, 3.0 to 12.0 Å apart.", "This is the lowest state found from 17 collinear starts. The list's distances and energies, per Cu, are from rougher runs with fewer k-points, on the structure relaxed from parallel spins. With the two compared states relaxed and with the full k-points, this state lies 36 meV per Cu below parallel spins. The list leaves out further states, from −33 up."]}}